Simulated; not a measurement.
{"formula": "Ag2MgFeF7", "space_group": "Imma", "property": "magnetic ordering temperature, exchange couplings and magnons", "method": {"name": "r²SCAN+U (U = 2.5 eV on Fe) fit to collinear orders' energies, with a classical Monte Carlo", "program": "The DFT code and UppASD 6.0.2", "known_error": "On oxides and fluorides with a U it was mostly too low, and came within a quarter of the measured ordering temperature for 7 of 9 in our first test but only 1 of 11 in a second, where it gave 0.1 to 2 times the measured one, and it was far too high for a ferromagnetic iodide."}, "notes": ["These values belong to the calculated collinear order, which may well not be the real one, and another order would have others.", "The couplings are from the energies of collinear orders, with the relaxed crystal held. 15 runs were made, in cells of up to 44 atoms. The k-meshes have 18 to 45 points.", "The magnons are from linear spin-wave theory without anisotropy.", "The Curie–Weiss temperature is much rougher than an ordering temperature, and can have the wrong sign where couplings compete.", "A coupling's neighbours are the number of such pairs that an atom of its first site has, on average.", "With the same couplings, quantum spins S would have mean-field and Curie–Weiss temperatures (S + 1)/S times as large as these classical ones.", "With a U the couplings and magnons may still be too strong. Classical spins order too low, which can hide that in the temperature.", "The remaining notes are on the crystal's structure and ground state.", "In our tests on five chlorides and bromides, the gap in r²SCAN with a U was up to 1.5 eV too narrow. We have tested no fluoride, whose gap may be several eV too narrow.", "r²SCAN+U can choose the wrong magnetic order, or give one to a crystal that really has none."], "structure": {"cell": {"a": 7.309, "b": 10.3, "c": 7.69}, "sites": [["Ag", "4a", 0, 0, 0], ["Ag", "4c", 0.25, 0.25, 0.25], ["Mg", "4d", 0.25, 0.25, 0.75], ["Fe", "4b", 0, 0, 0.5], ["F", "4e", 0, 0.25, 0.8387], ["F", "8h", 0, 0.0943, 0.2784], ["F", "16j", 0.1928, 0.1155, 0.5734]], "relaxed_in": "r²SCAN+U (U = 2.5 eV on Fe)", "starting_structure": "a guess, made by putting other elements into another crystal's structure, and relaxing or resizing it with learned potentials"}, "values": {"neel_temperature_K": 4.3, "mean_field_temperature_K": 6.3, "curie_weiss_temperature_K": -7.0, "model_keeps_the_order": true, "magnon_bandwidth_meV": 0.66, "fastest_magnon_speed_km_per_s": 0.38, "slowest_magnon_speed_km_per_s": 0.25, "mean_spins_with_what_they_induce_μB": {"Fe": 5.0}, "chief_couplings": [{"pair": "Fe–Fe", "distance_Å": 5.15, "neighbours": 2, "spins": "opposed", "J_meV": -0.44}, {"pair": "Fe–Fe", "distance_Å": 5.3, "neighbours": 4, "spins": "opposed", "J_meV": -0.2}, {"pair": "Fe–Fe", "distance_Å": 7.31, "neighbours": 2, "spins": "parallel", "J_meV": -0.01}, {"pair": "Fe–Fe", "distance_Å": 7.39, "neighbours": 4, "spins": "parallel", "J_meV": -0.01}, {"pair": "Fe–Fe", "distance_Å": 7.39, "neighbours": 4, "spins": "parallel", "J_meV": 0.0}, {"pair": "Fe–Fe", "distance_Å": 7.69, "neighbours": 2, "spins": "parallel", "J_meV": -0.02}, {"pair": "Fe–Fe", "distance_Å": 8.94, "neighbours": 4, "spins": "opposed", "J_meV": 0.0}]}, "ground_state": {"method": "r²SCAN+U", "program": "dft", "energy_above_hull_meV_per_atom": 2, "magnetic_order": "antiferromagnetic"}, "notes_on_the_results": {"notes": ["They are fitted to E = −Σ J e·e over pairs of unit vectors, so a positive J favours parallel spins. There are 7 couplings, out to 8.9 Å, which take in those of longer bonds. The fit misses the energies by 0.00 meV per spin, where those energies span 1.7 meV per spin.", "All of one atom's couplings add up to: Fe +1.62 meV. In such a sum each counts as positive where it favours this order. In the model, parallel spins lie 1.7 meV per spin above this order, with the structure held.", "In the model this order is stable against every small turn, so no spiral, canting or other order lies lower."]}, "run_times": {"this_property": ["r²SCAN+U single point, 14 runs (spin-polarised): from 14 s (22 atoms, 45 k-points) to 36 s (44 atoms, 24 k-points) on 16 vCPUs (AMD EPYC), summing to 4.9 min.", "r²SCAN+U single point (22 atoms, 45 k-points, spin-polarised): 22 s on 4 vCPUs (AMD EPYC).", "UppASD, classical Heisenberg Monte Carlo temperature scan with the model's ground state and spin waves (2 spins and 22 couplings per cell, supercells of some thousands of spins): 29 s on 16 vCPUs (Intel Xeon).", "Together these used 88 vCPU-minutes."]}}